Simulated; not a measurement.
{"material": "amorphous SiO₂/largely crystalline HfO₂ with an oxide layer of Pa", "family": "dipole layers between amorphous silica and largely crystalline hafnia", "design": {"dopant": "Pa", "codopant": null, "share": 50}, "added_cations_1e14_per_cm2": {"Pa": 7.26}, "method": "Learned potentials made this structure. NEP89 quenched the two films, and PET-MAD relaxed them, and then, with every mass set to 25 u, melted the middle of the stack at 5000 K, held it at 3200 K for 4.5 ps, cooled it to 1400 K in 9 ps and then to 100 K, and relaxed it. r²SCAN at 500 eV (PAW, Γ point, dipole correction) then relaxed it for up to 12 steps, towards 0.12 eV/Å. Atoms tagged 0 stayed where the potentials put them, and those tagged 2 moved as one body. The undoped stacks' and crystalline oxides' values were calculated beforehand in the DFT code, with the same PAW files. A threshold shift is the vacuum step of a blank, which is the same stack with a layer of HfO₂, less this stack's.", "check_against_measurements": "This method missed its check: for six elements, differences between mean shifts were 0.32 V off, where 0.25 was allowed and predicting no change gives 0.44. That supports a large change's direction, and not its size. The other quantities are unchecked. No measured shift was compared for Pa.", "limits": "There is no silicon channel, gate metal or fixed charge, and the layer was put at the interface by hand. The potentials have no explicit long-range electrostatics. PET-MAD's energies favour large dipoles more than r²SCAN's do, so it probably exaggerates differences between layers. The slab's free faces can set its gap. The melt's height is fixed by an assumed volume for each oxide, which the added thickness mostly repeats.", "note": "This is one small glass. Its step scatters from glass to glass by 0.6 to 1.2 V, depending on the layer, so only the mean of many is a prediction. A state's shares are as the DFT code divides it among the atoms, and another division would give other shares.", "zero_of_the_shifts": "The blank only adds HfO₂ to HfO₂, which should shift nothing, yet its vacuum step lies 0.26 ± 0.05 V from that of the stack with no layer, for an unknown cause. So the zero of these shifts is unsure by about that much, and those from the blank were mostly more negative than the measured ones.", "threshold_shift_of_all_cells_V": {"mean": -0.263, "standard_error": 0.056, "cells": 127, "mean_from_the_stack_with_no_layer": 0.001}, "r2SCAN": {"vacuum_step_hafnia_less_silica_eV": -1.752, "slab_gap_eV": 3.09, "highest_filled_state_shares": {"O": 0.94, "Si": 0.0, "Hf": 0.05, "Pa": 0.01}, "lowest_empty_state_shares": {"O": 0.11, "Si": 0.0, "Hf": 0.01, "Pa": 0.88}, "threshold_shift_V": -0.109, "largest_force_left_eV_per_angstrom": 0.119, "dopants": {"Pa": {"effective_coordination_number": 5.72, "oxygen_bond_angstrom": 2.205, "share_of_its_oxygens_on_Si": 0.27, "share_of_its_oxygens_on_Hf": 0.55}}, "Si_O_Si_bridges": 43, "oxygens_on_one_Si": 10, "O_O_bonds": 0}, "structure_from_the_learned_potentials": {"cell_angstrom": [10.5, 10.5, 30.0], "elements": "O O O O Si O Si O O O O O Si O O Si Si Si O Si Si O O O Si O Si O O Si O O O Si O O O O O Si Si O O Si O O O O O Si Si O O O O O O Si Si O Si O O O Si Si O O Si O O Si O Hf Hf O O O O O O O O O O O O Hf O O Hf Hf O O O Hf Hf O O Hf O Hf Hf O Hf Hf Hf Hf O O Hf O Hf O O O O O O O O O O Hf O O O O Hf Hf Hf Hf O O O O Hf O Hf O O Hf O O Pa O O O Pa Pa O O O O O Pa O O Pa O O O O O Pa O O O O Pa Pa O", "tags": "0100111100100001010001101111000100100000111011001000101111110001101011012121122222111221122212221112111211211122221211112111212221121222222121111111111111111111111111111111", "positions_angstrom": [[7.958, 3.794, 7.794], [7.503, 4.951, 11.958], [5.118, 6.359, 5.494], [9.864, 5.05, 6.244], [3.075, 9.318, 9.8], [0.99, 1.899, 11.952], [4.513, 3.938, 10.454], [6.357, 7.257, 12.413], [9.252, 0.925, 7.946], [0.346, 1.408, 5.813], [4.163, 3.062, 11.767], [6.62, 9.999, 7.808], [1.799, 3.466, 8.757], [5.679, 4.941, 7.583], [5.818, 0.955, 5.635], [0.842, 6.292, 11.692], [1.825, 1.175, 6.49], [7.723, 6.536, 11.936], [1.164, 7.209, 6.701], [4.845, 2.131, 6.186], [5.746, 4.946, 5.95], [5.999, 3.587, 9.829], [7.978, 0.547, 10.242], [1.703, 10.051, 6.496], [0.919, 0.353, 11.414], [7.466, 9.619, 12.467], [7.978, 3.708, 12.848], [6.736, 2.722, 13.248], [5.318, 7.782, 7.824], [0.31, 5.913, 7.275], [3.46, 8.271, 6.149], [0.61, 3.257, 9.883], [8.858, 8.914, 8.975], [5.643, 9.071, 8.757], [3.689, 8.069, 10.637], [2.117, 8.838, 8.574], [7.311, 4.863, 5.486], [4.976, 3.59, 5.434], [1.847, 2.175, 7.778], [2.095, 8.552, 6.976], [9.339, 7.448, 9.569], [2.246, 5.973, 10.98], [6.378, 8.942, 10.177], [9.296, 1.217, 6.316], [9.818, 2.814, 18.647], [3.278, 3.698, 9.385], [4.357, 10.012, 9.075], [9.771, 6.56, 8.301], [8.086, 6.859, 10.393], [6.4, 3.652, 8.267], [5.002, 7.804, 6.224], [8.697, 2.614, 5.74], [0.046, 7.298, 10.651], [8.28, 0.032, 5.767], [0.025, 0.221, 10.073], [2.252, 5.756, 18.513], [4.706, 5.523, 10.803], [9.149, 0.009, 9.266], [6.866, 10.229, 11.066], [4.984, 9.324, 13.263], [6.719, 10.214, 6.171], [3.318, 1.574, 5.912], [5.481, 2.404, 7.696], [6.958, 8.306, 14.796], [6.44, 8.621, 13.305], [8.514, 4.124, 6.298], [0.37, 9.847, 12.549], [6.064, 8.851, 5.546], [0.144, 3.231, 11.446], [8.792, 7.04, 13.1], [1.253, 4.799, 8.008], [3.677, 6.614, 11.38], [6.287, 2.484, 22.742], [9.603, 9.397, 20.289], [7.752, 2.482, 24.135], [8.302, 4.355, 14.347], [2.418, 0.123, 19.937], [1.034, 5.984, 22.746], [1.035, 9.489, 22.742], [1.037, 2.487, 22.752], [9.01, 9.497, 22.544], [3.798, 7.738, 24.501], [1.91, 2.189, 18.703], [8.488, 1.988, 15.858], [4.51, 4.272, 16.934], [6.604, 4.23, 24.564], [3.761, 9.498, 22.546], [1.706, 10.35, 18.021], [4.322, 2.61, 18.863], [3.797, 4.236, 24.512], [5.174, 7.732, 23.036], [7.757, 5.981, 24.134], [2.259, 4.047, 20.469], [1.36, 7.737, 24.554], [9.013, 2.485, 22.553], [5.168, 0.734, 23.034], [1.062, 6.737, 17.094], [9.75, 6.882, 15.916], [2.972, 0.305, 13.751], [10.418, 0.737, 23.037], [7.256, 4.42, 17.1], [10.121, 8.532, 13.819], [3.908, 9.317, 20.465], [6.61, 7.732, 24.56], [9.209, 6.156, 20.287], [9.393, 0.43, 16.606], [7.757, 9.486, 24.131], [0.914, 4.053, 18.854], [4.301, 8.417, 15.851], [9.994, 0.778, 20.915], [2.507, 5.984, 24.131], [6.284, 9.484, 22.746], [2.505, 2.486, 24.14], [9.044, 4.236, 24.508], [0.9, 0.931, 16.546], [1.353, 0.734, 24.563], [2.74, 7.712, 20.485], [10.022, 4.302, 20.825], [5.303, 7.769, 20.958], [3.727, 6.891, 12.977], [9.044, 0.734, 24.509], [10.435, 7.723, 20.904], [1.428, 3.977, 16.852], [3.346, 5.844, 20.334], [6.601, 0.734, 24.56], [5.898, 5.671, 15.04], [3.795, 0.737, 24.508], [1.356, 4.238, 24.566], [10.422, 7.737, 23.032], [3.26, 2.103, 20.398], [6.331, 7.497, 19.245], [10.421, 4.234, 23.04], [7.611, 10.068, 17.365], [9.011, 5.987, 22.548], [9.049, 7.738, 24.502], [3.764, 5.982, 22.548], [2.506, 9.489, 24.13], [3.762, 2.489, 22.554], [5.169, 4.231, 23.039], [7.198, 2.552, 19.971], [6.285, 5.98, 22.749], [9.074, 2.503, 20.392], [6.512, 7.184, 17.219], [10.174, 10.016, 18.488], [2.922, 2.548, 16.701], [9.309, 9.756, 15.118], [4.072, 2.678, 14.89], [2.497, 6.33, 15.744], [7.801, 6.303, 15.503], [4.41, 6.347, 16.538], [4.825, 6.088, 18.889], [5.121, 9.142, 18.757], [3.522, 0.431, 17.069], [1.038, 7.172, 13.028], [8.145, 8.142, 19.847], [2.969, 8.647, 13.955], [1.776, 8.409, 17.73], [4.718, 0.729, 20.954], [4.654, 1.441, 13.111], [5.936, 0.725, 14.924], [0.268, 4.784, 11.982], [10.188, 5.864, 18.58], [6.033, 1.838, 17.265], [2.395, 10.327, 10.88], [6.682, 2.899, 15.607], [1.26, 8.702, 15.047], [4.928, 4.305, 20.846], [9.132, 2.911, 12.007], [5.631, 0.697, 11.396], [6.004, 3.944, 18.959], [5.695, 10.124, 16.757], [7.358, 5.658, 19.741]]}, "structure_after_r2SCAN": {"cell_angstrom": [10.5, 10.5, 30.0], "elements": "O O O O Si O Si O O O O O Si O O Si Si Si O Si Si O O O Si O Si O O Si O O O Si O O O O O Si Si O O Si O O O O O Si Si O O O O O O Si Si O Si O O O Si Si O O Si O O Si O Hf Hf O O O O O O O O O O O O Hf O O Hf Hf O O O Hf Hf O O Hf O Hf Hf O Hf Hf Hf Hf O O Hf O Hf O O O O O O O O O O Hf O O O O Hf Hf Hf Hf O O O O Hf O Hf O O Hf O O Pa O O O Pa Pa O O O O O Pa O O Pa O O O O O Pa O O O O Pa Pa O", "tags": "0100111100100001010001101111000100100000111011001000101111110001101011012121122222111221122212221112111211211122221211112111212221121222222121111111111111111111111111111111", "positions_angstrom": [[7.958, 3.794, 7.794], [7.431, 4.927, 11.821], [5.118, 6.359, 5.494], [9.864, 5.05, 6.244], [3.085, 9.303, 9.789], [0.945, 1.838, 11.984], [4.501, 3.896, 10.425], [6.284, 7.246, 12.348], [9.252, 0.925, 7.946], [0.346, 1.408, 5.813], [4.119, 2.972, 11.696], [6.62, 9.999, 7.808], [1.799, 3.466, 8.757], [5.679, 4.941, 7.583], [5.818, 0.955, 5.635], [0.802, 6.25, 11.687], [1.825, 1.175, 6.49], [7.636, 6.513, 11.85], [1.164, 7.209, 6.701], [4.845, 2.131, 6.186], [5.746, 4.946, 5.95], [5.999, 3.575, 9.826], [8.023, 0.557, 10.232], [1.703, 10.051, 6.496], [0.918, 0.284, 11.443], [7.425, 9.611, 12.416], [7.909, 3.666, 12.683], [6.692, 2.653, 13.07], [5.318, 7.782, 7.824], [0.31, 5.913, 7.275], [3.46, 8.271, 6.149], [0.638, 3.225, 9.892], [8.858, 8.914, 8.975], [5.643, 9.071, 8.757], [3.702, 8.022, 10.561], [2.117, 8.838, 8.574], [7.311, 4.863, 5.486], [4.976, 3.59, 5.434], [1.847, 2.175, 7.778], [2.095, 8.552, 6.976], [9.308, 7.439, 9.555], [2.192, 5.977, 10.932], [6.397, 8.933, 10.158], [9.296, 1.217, 6.316], [9.886, 2.757, 18.345], [3.286, 3.702, 9.344], [4.357, 10.012, 9.075], [9.771, 6.56, 8.301], [8.018, 6.859, 10.324], [6.4, 3.652, 8.267], [5.002, 7.804, 6.224], [8.697, 2.614, 5.74], [-0.033, 7.256, 10.686], [8.28, 0.032, 5.767], [0.054, 0.16, 10.083], [2.356, 5.788, 18.137], [4.668, 5.474, 10.812], [9.179, -0.002, 9.254], [6.888, 10.236, 11.004], [4.88, 9.317, 13.12], [6.719, 10.214, 6.171], [3.318, 1.574, 5.912], [5.481, 2.404, 7.696], [6.872, 8.366, 14.706], [6.348, 8.634, 13.203], [8.514, 4.124, 6.298], [0.424, 9.736, 12.567], [6.064, 8.851, 5.546], [0.145, 3.188, 11.435], [8.69, 6.984, 13.043], [1.253, 4.799, 8.008], [3.638, 6.585, 11.325], [6.328, 2.425, 22.461], [9.596, 9.336, 20.067], [7.793, 2.423, 23.854], [8.204, 4.318, 14.184], [2.424, 0.078, 19.804], [1.075, 5.926, 22.464], [1.075, 9.43, 22.461], [1.078, 2.429, 22.471], [9.051, 9.439, 22.263], [3.839, 7.679, 24.22], [1.921, 2.102, 18.518], [8.431, 2.024, 15.68], [4.541, 4.164, 16.7], [6.645, 4.171, 24.283], [3.802, 9.44, 22.264], [1.666, 10.373, 17.9], [4.301, 2.574, 18.611], [3.837, 4.177, 24.231], [5.215, 7.674, 22.754], [7.797, 5.922, 23.853], [2.274, 4.056, 20.163], [1.4, 7.678, 24.273], [9.053, 2.426, 22.272], [5.209, 0.676, 22.753], [1.012, 6.912, 16.831], [9.642, 6.949, 15.696], [2.879, 0.192, 13.777], [10.459, 0.679, 22.756], [7.224, 4.416, 16.865], [10.01, 8.459, 13.837], [3.941, 9.265, 20.175], [6.65, 7.674, 24.279], [9.255, 6.088, 20.011], [9.405, 0.528, 16.453], [7.798, 9.427, 23.85], [0.985, 4.018, 18.516], [4.23, 8.328, 15.694], [10.038, 0.732, 20.644], [2.547, 5.926, 23.85], [6.324, 9.425, 22.464], [2.546, 2.427, 23.858], [9.085, 4.178, 24.227], [0.93, 0.94, 16.375], [1.393, 0.676, 24.282], [2.786, 7.644, 20.253], [10.062, 4.248, 20.537], [5.33, 7.698, 20.691], [3.666, 6.9, 12.914], [9.084, 0.675, 24.228], [10.466, 7.668, 20.622], [1.617, 3.819, 16.592], [3.391, 5.799, 20.07], [6.642, 0.676, 24.279], [5.821, 5.66, 14.898], [3.835, 0.679, 24.227], [1.397, 4.18, 24.285], [10.462, 7.678, 22.751], [3.285, 2.059, 20.171], [6.378, 7.404, 19.015], [10.461, 4.175, 22.759], [7.619, 10.158, 17.224], [9.052, 5.928, 22.267], [9.089, 7.68, 24.22], [3.805, 5.923, 22.267], [2.546, 9.43, 23.848], [3.802, 2.431, 22.272], [5.209, 4.172, 22.758], [7.278, 2.47, 19.643], [6.326, 5.922, 22.468], [9.142, 2.45, 20.103], [6.468, 7.189, 16.985], [10.151, 9.99, 18.268], [3.041, 2.371, 16.491], [9.272, 9.858, 14.959], [4.187, 2.589, 14.64], [2.45, 6.372, 15.508], [7.715, 6.247, 15.351], [4.299, 6.226, 16.41], [4.896, 5.958, 18.643], [5.186, 9.057, 18.5], [3.533, 0.326, 16.939], [0.994, 7.137, 13.026], [8.177, 8.064, 19.582], [2.842, 8.557, 13.946], [1.813, 8.425, 17.688], [4.764, 0.678, 20.669], [4.54, 1.268, 12.937], [5.932, 0.644, 14.714], [0.289, 4.725, 12.013], [10.269, 5.839, 18.296], [5.933, 1.799, 16.978], [2.425, 10.302, 10.912], [6.598, 2.848, 15.341], [1.121, 8.558, 15.148], [4.967, 4.214, 20.585], [9.097, 2.897, 11.878], [5.643, 0.709, 11.266], [6.03, 3.842, 18.692], [5.766, 9.966, 16.489], [7.413, 5.575, 19.471]]}, "run_times": ["melt and quench of 2 cells with the learned potential PET-MAD, 64 runs (172 atoms): 2,159 to 5,336 s each on 4 vCPUs (AMD EPYC, Intel Xeon).", "r²SCAN relaxation, 128 runs (172 atoms): 265 to 5,356 s each on 16 vCPUs (AMD EPYC, Intel Xeon).", "HSE06 single point, 4 runs (172 atoms): 489 to 1,378 s each on 16 vCPUs (AMD EPYC, Intel Xeon)."]}